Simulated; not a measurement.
{"property": "core-level binding energies and their shifts (XPS)", "surface": "hydroxylated monoclinic HfO₂(-111), with 2.3 terminal OH and 2.3 bridging OH per nm²", "species": "What this step leaves on the surface.", "step": "Oxidant's insertion, on hydroxylated monoclinic HfO₂(-111), with 2.3 terminal OH and 2.3 bridging OH per nm²: first Hf(NEtMe)₄ binds at O–H and loses NEtMe as HNEtMe; and in this step O₃ enters a C–H bond of the grafted group's NEtMe", "equation": "O–Hf(NEtMe)₃* + O₃ → O–Hf(NEtMe)₂(NMeCHMe–OOOH)*", "notation": "A star marks what is bound to the surface. The atoms before a grafted atom count the surface's hydrogens that its ligands have taken, and it may be bonded to more. NEtMe is ethylmethylamido.", "molecules": ["Hf(NEtMe)₄, tetrakis(ethylmethylamido)hafnium (TEMAH)", "O₃, ozone"], "structure_from": "r²SCAN+rVV10 in our DFT code relaxed it, after a search with a learned potential. In that functional the step's energy is -3.13 eV, where a negative one is downhill. That doesn't show that the step occurs, and the product may have lower forms.", "series": ["Core levels after a step on several surfaces: first Hf(NEtMe)₄ binds at X–H and loses NEtMe as HNEtMe; and in this step O₃ enters a C–H bond of the grafted group's NEtMe, changing the surface", "Core levels after a step on hydroxylated monoclinic HfO₂(-111), with 2.3 terminal OH and 2.3 bridging OH per nm²: first HfL₄ binds at O–H and loses L as HL; and in this step O₃ enters a C–H bond of the grafted group's L, changing the ligand L"], "slab": "The slab was cut from the bulk crystal, with 3 trilayers, of which the lowest is held. Water was split on it, at places that were sought with the learned potential PET-MAD and ranked in r²SCAN+rVV10. Its back has the same ending, which is held too. Here its cell has 81 O, 37 Hf, 35 H, 9 C and 3 N in all, on 1.31 nm², which makes 0.76 of the added species per nm². A terminal OH can lean over to bridge two Hf at almost no change of energy, so an adsorbate can move it. On the like face of ZrO₂ every OH is bridging.", "definition": "A binding energy is the energy that takes one electron out of that atom's core shell, with the other electrons relaxed and the nuclei held, as in the main line of an X-ray photoelectron spectrum (XPS). It counts from the clean face's vacuum level, with the substrate's own lines held where they are on the clean face, as spectra are aligned in practice. A measured spectrum counts from the sample's Fermi level, and so lies several eV lower, so it's the distances between the lines here, the substrate's included, that compare with one. A shift is this line less the other, so that a positive one is a higher binding energy. Its initial-state part is the change in the depth of the shell's Kohn–Sham level without a hole, and its final-state part is the rest, which is negative where the hole is better screened. Satellites, multiplets and vibrations are left out.", "method": "Plane-wave PAW DFT in VASP 6.6.1, in r²SCAN, HSE06 and PBEsol, all on that one structure, with a cutoff of 450 eV, real-space projectors, Gaussian smearing of 0.05 eV, the Γ point, and the Coulomb kernel cut off across the vacuum. The PAW files are O, Hf_sv_GW, H, C and N_GW. Each energy is the difference of two self-consistent total energies, with and without the hole (ΔSCF). The hole is spherical and has no spin, and the rest of the core is frozen. The runs have no spin. The electron leaves the slab. Our own classical correction turns the thin slab, with a hole in every cell, into a thick solid with one hole. It treats the hole as a charge in a layered dielectric (after Komsa and Pasquarello, Phys. Rev. Lett. 110, 095505, 2013), whose permittivity is the slab's own answer to a field in r²SCAN. With a hole the bands' fillings are held, with few or no empty bands, so VASP's warnings of too few bands and of their order are expected. The energy is minimised until a step gains under 3 meV, or for at most 16 steps (twice, if those still gain over 30), in PBEsol from the ground state's orbitals, and then in each other functional from the last one's. That aims at the state which grows out of the ground state, though where the hole pulls an empty level down, electrons can drift into it. Charges are Bader's, from critic2, and count the hole's own. They're only a rough guide to a shift, since a hole makes its atom's basin swell, and the border between two atoms of one element moves easily. So a species' gain of Bader electrons overstates what the hole draws from the slab, most of all where its atom is bonded to the surface. A bond here is a distance within about 0.4 Å of the sum of two covalent radii.", "scale": "The calculation gives only differences, so each functional is made to match one measured line of each element, which no shift depends on: Hf 4f7/2 at 14.2 eV from the Fermi level in hafnium (as given by the X-Ray Data Booklet), with HSE06 made to match r²SCAN on HfCl4 gas instead; O 1s at 539.9 eV in H2O gas (as given by Ozaki et al., 2016); N 1s at 405.52 eV in NH3 gas (as given by Jana and Herbert, 2023); C 1s at 290.84 eV in CH4 gas (as given by Wang and Chong, 2025). ", "known_errors": "Our lab check was on OH, water and small molecules on oxides, half of them on TiO₂. r²SCAN missed 14 measured shifts between two lines of one element in one sample by 0.30 eV on average, or 11% of their mean size (HSE06 by 0.31 eV and PBEsol by 0.29 eV), and by 1.1 at most, and had the right sign in 14 of the 14 of 0.2 eV or more. It missed 4 distances between lines of unlike elements by 0.34 eV on average, or 0.16% (HSE06 by 0.26 eV and PBEsol by 0.53 eV), and by 0.5 at most. That met our own marks. It had no case like this one, with such a species on this sort of substrate, so these values' errors may be larger. A transition metal's own line in a compound is less sure: r²SCAN missed 6 measured shifts of Ti, Cr, Fe and Co between gases by 0.45 eV on average, or 18% (HSE06 by 0.30 eV). The scale of Hf is set in a metallic crystal, and carries over to other materials less well. On such scales r²SCAN's binding energies of gases were off from measurements by -0.1 to +0.1 eV for Sn, -1.2 to -0.3 eV for Ti, -1.1 to -0.3 eV for Cr, +0.3 to +0.4 eV for Fe and +0.2 to +0.9 eV for Co (at most 0.3%), and no other element was tested. A distance between such a line and another element's has that error too, and shifts between like compounds should be surer. On the molecules by which we chose the PAW files, r²SCAN's shifts differed on average from those of all-electron PySCF, whose whole core relaxes, by 0.04 eV for Hf (2%; 3 molecules; 0.25 eV in the final-state part alone), 0.03 eV for O (2%; 8 molecules; 0.05 eV in the final-state part alone), 0.04 eV for N (1%; 8 molecules; 0.02 eV in the final-state part alone) and 0.05 eV for C (1%; 10 molecules; 0.03 eV in the final-state part alone). In tests on a few insulators and semiconductors, a line moved by 0.03 eV on average and 0.16 at most with the holes twice as far apart, at the same coverage (21 holes, in PBEsol); by 0.03 eV on average and 0.10 at most with a thicker slab (9 holes, in PBEsol); by 0.01 eV on average and 0.08 at most with a finer k-mesh (15 holes, in PBEsol); by 0.03 eV on average and 0.13 at most with a cutoff of 600 eV and exact projectors (9 holes, in r²SCAN). Between our thin slabs of one compound, the distance of the substrate's own lines from each other varies by up to about 0.4 eV (0.7 in SrTiO₃). No shift of a surface species from a free molecule was checked against measurements, and such a one also has the error of the face's vacuum level. The lines are for this coverage, and include the field of the species in the other cells. In three PBEsol tests outside metals, a quarter of the coverage moved a line by 0.14 to 0.37 eV, or 14 to 27% of the species' change to the vacuum level. A line also depends on its structure: bonds 0.02 Å shorter moved one molecule's Hf 4f by 0.22 eV.", "doubts_on_the_structure": ["Each line's atom is described by its bonds in the structure that was used."], "not_calculated": "The lines of 2 further sorts of atom in or beside the species.", "substrate": {"about": "Its own lines are of a hole on one atom near the clean slab's middle, which is only 5 Å under its outermost atoms, moved by their initial-state shifts to the mean of that element's atoms there.", "binding_energy_eV": {"Hf 4f7/2": {"r²SCAN": 21.33, "HSE06": 21.31, "PBEsol": 20.97}, "O 1s": {"r²SCAN": 535.2, "HSE06": 535.2, "PBEsol": 535.35}}, "standard_deviation_of_those_atoms'_levels_in_r²SCAN_eV": {"Hf": 0.05, "O": 0.21}, "electronic_permittivity_in_the_slab's_middle_in_r²SCAN": 4.5, "change_of_the_vacuum_level_from_the_clean_face's_in_r²SCAN_eV": -0.72}, "lines": [{"line": "Hf 4f7/2", "atom": "Hf1", "which_is": "Hf in C9H24HfN3O3, bonded to 3 N, and to 2 O of the surface", "atoms_like_it_with_itself": 1, "bond_lengths_ang": {"N": [2.07, 2.2, 2.2], "surface O": [1.9, 2.17]}, "height_over_the_clean_face's_outermost_heavy_atom_ang": 0.8, "binding_energy_eV": {"r²SCAN": 20.83, "HSE06": 20.82, "PBEsol": 20.51}, "shifts": [{"from": "the substrate's own line", "eV": {"r²SCAN": -0.5, "HSE06": -0.49, "PBEsol": -0.46}, "initial-state_part_in_r²SCAN_eV": -0.48, "final-state_part_in_r²SCAN_eV": -0.02}, {"from": "free Hf(NEtMe)4's Hf bonded to 4 N", "eV": {"r²SCAN": 0.69, "HSE06": 0.69, "PBEsol": 0.65}, "initial-state_part_in_r²SCAN_eV": 1.52, "final-state_part_in_r²SCAN_eV": -0.83}], "in_r²SCAN": {"bader_charge_without_and_with_the_hole_e": [2.43, 2.47], "species'_gain_of_bader_electrons_with_the_hole": 0.38, "correction_for_the_hole's_images_already_included_eV": 2.78}}, {"line": "O 1s", "atom": "O2", "which_is": "O in C9H24HfN3O3, bonded to O and C, and to Hf of the surface", "atoms_like_it_with_itself": 1, "bond_lengths_ang": {"O": [1.48], "C": [1.49], "surface Hf": [2.55]}, "height_over_the_clean_face's_outermost_heavy_atom_ang": 0.7, "doubt": "Its energy was slow to settle, probably as electrons drifted into a level that the hole pulls down. So every functional's value may include some or all of that transfer, and a measured line may be split, or lie higher. ", "binding_energy_eV": {"r²SCAN": 538.25, "HSE06": 538.61, "PBEsol": 538.28}, "shifts": [{"from": "the substrate's own line", "eV": {"r²SCAN": 3.05, "HSE06": 3.41, "PBEsol": 2.93}, "initial-state_part_in_r²SCAN_eV": 2.92, "final-state_part_in_r²SCAN_eV": 0.13}, {"from": "free O3's O bonded to O", "eV": {"r²SCAN": -3.5, "HSE06": -3.15, "PBEsol": -3.5}, "initial-state_part_in_r²SCAN_eV": -0.61, "final-state_part_in_r²SCAN_eV": -2.89}], "in_r²SCAN": {"bader_charge_without_and_with_the_hole_e": [-0.55, -0.36], "species'_gain_of_bader_electrons_with_the_hole": 0.23, "correction_for_the_hole's_images_already_included_eV": 2.71}}, {"line": "N 1s", "atom": "N3", "which_is": "N in C9H24HfN3O3, bonded to 2 C and Hf, and to Hf of the surface", "atoms_like_it_with_itself": 2, "bond_lengths_ang": {"C": [1.48, 1.5], "Hf": [2.2], "surface Hf": [2.42]}, "height_over_the_clean_face's_outermost_heavy_atom_ang": 0.8, "binding_energy_eV": {"r²SCAN": 403.21, "HSE06": 403.3, "PBEsol": 403.36}, "shifts": [{"from": "free Hf(NEtMe)4's N bonded to 2 C and Hf", "eV": {"r²SCAN": 0.46, "HSE06": 0.49, "PBEsol": 0.42}, "initial-state_part_in_r²SCAN_eV": 1.47, "final-state_part_in_r²SCAN_eV": -1.01}], "in_r²SCAN": {"bader_charge_without_and_with_the_hole_e": [-1.3, -1.21], "species'_gain_of_bader_electrons_with_the_hole": 0.22, "range_of_the_like_atoms'_initial-state_shifts_from_this_one_eV": [0.0, 0.19], "correction_for_the_hole's_images_already_included_eV": 2.74}}, {"line": "C 1s", "atom": "C4", "which_is": "C in C9H24HfN3O3, bonded to 3 H and N", "atoms_like_it_with_itself": 3, "bond_lengths_ang": {"H": [1.09, 1.1, 1.1], "N": [1.45]}, "height_over_the_clean_face's_outermost_heavy_atom_ang": 4.0, "binding_energy_eV": {"r²SCAN": 290.8, "HSE06": 290.84, "PBEsol": 290.76}, "shifts": [{"from": "free Hf(NEtMe)4's C bonded to 3 H and N (the mean of 4 such atoms, at 290.79 eV in r²SCAN, which lie from 290.73 to 290.92)", "eV": {"r²SCAN": 0.01, "HSE06": 0.03, "PBEsol": 0.0}, "initial-state_part_in_r²SCAN_eV": 0.76, "final-state_part_in_r²SCAN_eV": -0.75}], "in_r²SCAN": {"bader_charge_without_and_with_the_hole_e": [0.36, -0.74], "species'_gain_of_bader_electrons_with_the_hole": 0.18, "range_of_the_like_atoms'_initial-state_shifts_from_this_one_eV": [-0.1, 0.12], "correction_for_the_hole's_images_already_included_eV": 3.1}}, {"line": "O 1s", "atom": "O5", "which_is": "O in C9H24HfN3O3, bonded to 2 O, and to Hf of the surface", "atoms_like_it_with_itself": 1, "bond_lengths_ang": {"O": [1.41, 1.48], "surface Hf": [2.4]}, "height_over_the_clean_face's_outermost_heavy_atom_ang": 0.7, "doubt": "Its energy was slow to settle, probably as electrons drifted into a level that the hole pulls down. So every functional's value may include some or all of that transfer, and a measured line may be split, or lie higher. ", "binding_energy_eV": {"r²SCAN": 540.41, "HSE06": 540.68, "PBEsol": 540.45}, "shifts": [{"from": "the substrate's own line", "eV": {"r²SCAN": 5.2, "HSE06": 5.49, "PBEsol": 5.1}, "initial-state_part_in_r²SCAN_eV": 5.0, "final-state_part_in_r²SCAN_eV": 0.2}, {"from": "free O3's O bonded to 2 O", "eV": {"r²SCAN": -6.89, "HSE06": -6.84, "PBEsol": -6.8}, "initial-state_part_in_r²SCAN_eV": -3.55, "final-state_part_in_r²SCAN_eV": -3.34}], "in_r²SCAN": {"bader_charge_without_and_with_the_hole_e": [-0.16, -0.08], "species'_gain_of_bader_electrons_with_the_hole": 0.26, "correction_for_the_hole's_images_already_included_eV": 2.69}}, {"line": "O 1s", "atom": "O6", "which_is": "O in C9H24HfN3O3, bonded to H and O", "atoms_like_it_with_itself": 1, "bond_lengths_ang": {"H": [1.0], "O": [1.41]}, "hydrogen_bonds": ["donated to O, 1.77 Å from the H"], "height_over_the_clean_face's_outermost_heavy_atom_ang": 1.4, "doubt": "Its energy was slow to settle, probably as electrons drifted into a level that the hole pulls down. So every functional's value may include some or all of that transfer, and a measured line may be split, or lie higher. ", "binding_energy_eV": {"r²SCAN": 539.03, "HSE06": 539.32, "PBEsol": 538.93}, "shifts": [{"from": "the substrate's own line", "eV": {"r²SCAN": 3.83, "HSE06": 4.13, "PBEsol": 3.58}, "initial-state_part_in_r²SCAN_eV": 3.0, "final-state_part_in_r²SCAN_eV": 0.83}, {"from": "free O3's O bonded to O", "eV": {"r²SCAN": -2.71, "HSE06": -2.43, "PBEsol": -2.85}, "initial-state_part_in_r²SCAN_eV": -0.53, "final-state_part_in_r²SCAN_eV": -2.18}], "in_r²SCAN": {"bader_charge_without_and_with_the_hole_e": [-0.57, -0.37], "species'_gain_of_bader_electrons_with_the_hole": 0.2, "correction_for_the_hole's_images_already_included_eV": 2.71}}, {"line": "N 1s", "atom": "N7", "which_is": "N in C9H24HfN3O3, bonded to 2 C and Hf", "atoms_like_it_with_itself": 1, "bond_lengths_ang": {"C": [1.45, 1.46], "Hf": [2.07]}, "height_over_the_clean_face's_outermost_heavy_atom_ang": 2.8, "binding_energy_eV": {"r²SCAN": 402.66, "HSE06": 402.73, "PBEsol": 402.85}, "shifts": [{"from": "free Hf(NEtMe)4's N bonded to 2 C and Hf", "eV": {"r²SCAN": -0.09, "HSE06": -0.08, "PBEsol": -0.09}, "initial-state_part_in_r²SCAN_eV": 0.74, "final-state_part_in_r²SCAN_eV": -0.83}], "in_r²SCAN": {"bader_charge_without_and_with_the_hole_e": [-1.29, -1.2], "species'_gain_of_bader_electrons_with_the_hole": 0.2, "correction_for_the_hole's_images_already_included_eV": 2.96}}, {"line": "C 1s", "atom": "C8", "which_is": "C in C9H24HfN3O3, bonded to 2 H, N and C", "atoms_like_it_with_itself": 2, "bond_lengths_ang": {"H": [1.1, 1.1], "N": [1.46], "C": [1.53]}, "height_over_the_clean_face's_outermost_heavy_atom_ang": 3.1, "binding_energy_eV": {"r²SCAN": 290.74, "HSE06": 290.79, "PBEsol": 290.75}, "shifts": [{"from": "free Hf(NEtMe)4's C bonded to 2 H, N and C", "eV": {"r²SCAN": -0.08, "HSE06": -0.07, "PBEsol": -0.09}, "initial-state_part_in_r²SCAN_eV": 0.75, "final-state_part_in_r²SCAN_eV": -0.83}], "in_r²SCAN": {"bader_charge_without_and_with_the_hole_e": [0.45, -0.71], "species'_gain_of_bader_electrons_with_the_hole": 0.15, "range_of_the_like_atoms'_initial-state_shifts_from_this_one_eV": [0.0, 0.18], "correction_for_the_hole's_images_already_included_eV": 3.03}}, {"line": "Hf 4f7/2", "atom": "Hf9", "which_is": "surface Hf bonded to 6 O, and to 2 O of the species", "atoms_like_it_with_itself": 1, "bond_lengths_ang": {"O": [2.05, 2.05, 2.15, 2.17, 2.18, 2.19], "species O": [2.4, 2.55]}, "height_over_the_clean_face's_outermost_heavy_atom_ang": -1.6, "binding_energy_eV": {"r²SCAN": 21.61, "HSE06": 21.64, "PBEsol": 21.21}, "shifts": [{"from": "the substrate's own line", "eV": {"r²SCAN": 0.28, "HSE06": 0.33, "PBEsol": 0.24}, "initial-state_part_in_r²SCAN_eV": 0.23, "final-state_part_in_r²SCAN_eV": 0.05}], "in_r²SCAN": {"bader_charge_without_and_with_the_hole_e": [2.67, 2.81], "correction_for_the_hole's_images_already_included_eV": 2.5}}, {"line": "O 1s", "atom": "O10", "which_is": "surface O bonded to 3 Hf, and to Hf of the species", "atoms_like_it_with_itself": 1, "bond_lengths_ang": {"Hf": [2.19, 2.23, 2.31], "species Hf": [2.17]}, "height_over_the_clean_face's_outermost_heavy_atom_ang": -1.2, "binding_energy_eV": {"r²SCAN": 535.21, "HSE06": 535.23, "PBEsol": 535.33}, "shifts": [{"from": "the substrate's own line", "eV": {"r²SCAN": 0.01, "HSE06": 0.04, "PBEsol": -0.02}, "initial-state_part_in_r²SCAN_eV": 0.03, "final-state_part_in_r²SCAN_eV": -0.02}], "in_r²SCAN": {"bader_charge_without_and_with_the_hole_e": [-1.37, -0.84], "correction_for_the_hole's_images_already_included_eV": 2.57}}, {"line": "Hf 4f7/2", "atom": "Hf11", "which_is": "surface Hf bonded to 6 O, and to N of the species", "atoms_like_it_with_itself": 2, "bond_lengths_ang": {"O": [2.05, 2.08, 2.11, 2.11, 2.19, 2.28], "species N": [2.47]}, "height_over_the_clean_face's_outermost_heavy_atom_ang": -1.8, "binding_energy_eV": {"r²SCAN": 21.35, "HSE06": 21.35, "PBEsol": 20.98}, "shifts": [{"from": "the substrate's own line", "eV": {"r²SCAN": 0.03, "HSE06": 0.05, "PBEsol": 0.01}, "initial-state_part_in_r²SCAN_eV": 0.05, "final-state_part_in_r²SCAN_eV": -0.02}], "in_r²SCAN": {"bader_charge_without_and_with_the_hole_e": [2.64, 2.77], "range_of_the_like_atoms'_initial-state_shifts_from_this_one_eV": [0.0, 0.07], "correction_for_the_hole's_images_already_included_eV": 2.51}}, {"line": "O 1s", "atom": "O12", "which_is": "surface O bonded to Hf, and to Hf of the species", "atoms_like_it_with_itself": 1, "bond_lengths_ang": {"Hf": [2.06], "species Hf": [1.9]}, "hydrogen_bonds": ["accepted from O, 1.93 Å from the H"], "height_over_the_clean_face's_outermost_heavy_atom_ang": 0.0, "binding_energy_eV": {"r²SCAN": 535.09, "HSE06": 535.07, "PBEsol": 535.23}, "shifts": [{"from": "the substrate's own line", "eV": {"r²SCAN": -0.11, "HSE06": -0.13, "PBEsol": -0.12}, "initial-state_part_in_r²SCAN_eV": -0.11, "final-state_part_in_r²SCAN_eV": 0.0}], "in_r²SCAN": {"bader_charge_without_and_with_the_hole_e": [-1.23, -0.75], "correction_for_the_hole's_images_already_included_eV": 2.66}}], "agreement_of_the_functionals": {"shifts_whose_sign_they_agree_on": 11, "shifts_whose_sign_they_disagree_on": 0, "other_shifts_within_0.1_eV_of_zero_in_one_or_more": 5, "their_mean_span": "0.17 eV, or 10% of the shifts' mean size"}, "clean_face's_top_atoms'_binding_energies_in_r²SCAN_eV": ["O bonded to H and Hf, 0.0 Å deep: 535.96", "Hf bonded to 7 O, 1.9 Å deep: 21.28", "Hf bonded to 7 O, 2.2 Å deep: 21.59", "O bonded to H and 2 Hf, 0.6 Å deep: 536.22", "O bonded to 3 Hf, 1.3 Å deep: 534.75", "O bonded to 3 Hf, 1.2 Å deep: 535.15", "Hf bonded to 6 O, 1.9 Å deep: 21.52", "O bonded to 4 Hf, 2.8 Å deep: 535.51", "O bonded to 3 Hf, 2.0 Å deep: 534.75", "O bonded to 3 Hf, 1.7 Å deep: 535.11", "O bonded to 3 Hf, 3.2 Å deep: 535.19"], "structure": {"about": "In Å, with z along the outward normal. The atoms with lines are numbered, and the rest of the species and the slab's nearest atoms follow.", "cell_ang": [[11.87, 0.0, 0.0], [-4.945, 11.033, 0.0], [0.0, 0.0, 26.0]], "atoms": ["Hf1 0.00 0.00 0.00", "O2 1.18 -4.26 -0.16", "N3 0.86 2.02 -0.03", "C4 0.15 0.17 3.20", "O5 0.27 -5.43 -0.12", "O6 0.91 -6.46 0.58", "N7 -0.56 -0.16 1.98", "C8 -1.92 -0.62 2.27", "Hf9 0.79 -5.29 -2.46", "O10 0.57 0.12 -2.09", "Hf11 0.97 -1.95 -2.67", "O12 -1.72 0.04 -0.82", "C 0.08 4.30 0.87", "C -0.28 2.88 0.45", "C 1.99 2.19 0.92", "H 0.63 4.32 1.81", "H 0.67 4.80 0.11", "H -0.84 4.87 1.01", "H -1.04 2.91 -0.34", "H -0.75 2.39 1.32", "H 2.69 1.36 0.82", "H 2.55 3.11 0.73", "H 1.62 2.21 1.95", "C 0.70 -3.24 1.96", "C 0.50 -3.10 0.47", "N 1.02 -1.94 -0.20", "C 2.29 -1.43 0.38", "H 0.24 -2.41 2.48", "H 1.76 -3.29 2.20", "H 0.24 -4.17 2.28", "H 1.63 -6.69 -0.07", "H -0.56 -3.21 0.20", "H 2.61 -0.55 -0.20", "H 3.09 -2.16 0.29", "H 2.18 -1.15 1.44", "C -2.89 0.51 2.63", "H -3.88 0.10 2.87", "H -3.00 1.19 1.79", "H -2.55 1.08 3.49", "H -2.32 -1.15 1.40", "H -1.89 -1.35 3.10", "H 0.11 -0.66 3.93", "H -0.24 1.06 3.70", "H 1.21 0.36 2.99", "O 2.56 -6.14 -1.47", "H -2.62 -1.64 -1.11", "O 1.01 -2.11 -4.72", "O 1.79 -6.23 -3.98", "O 2.07 -3.74 -2.84", "Hf -1.58 0.52 -2.83", "O -0.34 -3.47 -2.11", "O 3.00 -1.35 -2.56", "O -0.99 -5.29 -3.67", "O -0.12 -7.26 -2.23", "O 3.88 -3.86 -0.89", "H 3.07 -5.36 -1.11", "Hf 1.46 2.14 -2.37", "O -1.10 -1.42 -3.47", "H 3.78 2.02 -1.09", "O 3.25 1.29 -1.49", "O 0.38 4.00 -2.10", "H 4.74 -3.95 -0.47", "O 4.51 3.63 -0.83", "O -0.32 2.08 -3.61", "O -3.54 -0.04 -2.85", "H 5.33 3.61 -0.33", "O 2.42 1.10 -3.94", "O -2.64 2.35 -2.59"]}, "run_times": ["the ground state of a slab in VASP, in PBEsol and then r²SCAN and then HSE06, with its answer to a field (165 atoms): 6,078 s on 16 vCPUs (AMD EPYC).", "a core hole of a slab in VASP, in PBEsol and then r²SCAN and then HSE06, 12 runs (165 atoms): 2,290 to 5,187 s each on 16 vCPUs (AMD EPYC, Intel Xeon)."]}